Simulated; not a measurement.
{"formula": "CuSbF7", "space_group": "Imma", "property": "electric field gradients and quadrupole couplings", "method": {"name": "r²SCAN+U (U = 3 eV on Cu)", "program": "dft", "known_error": "In our tests on 74 crystals, none a known magnet or with a U, 83 quadrupole couplings lay typically 10% from the measured ones, but small ones can be far off, and in four salts with nearly degenerate d orbitals Fe's Mössbauer splittings were mostly 1.6 to 3 times too large."}, "notes": ["The gradients are for atoms at rest. Vzz is the tensor's principal value of largest size. A coupling is the size of eQVzz/h, for the isotope's tabulated quadrupole moment Q (Stone, IAEA, INDC(NDS)-0833, 2021). A site's number counts its element's sites in the structure's order.", "Spin–orbit coupling is left out, which can move the gradients at and beside Sb. In our tests it moved some heavy elements' by next to nothing, and Bi's in Bi₂Se₃ by over half.", "The gradients are those of the magnetic state, whose order, uneven filling of the orbitals or slight distortion can give a site a gradient or an asymmetry that the structure's symmetry forbids. Where it makes a site's atoms differ, the largest is given. An NQR line leaves out the hyperfine field of that order, which would split it.", "The remaining notes are on the crystal's structure and ground state.", "In our tests on five chlorides and bromides, the gap in r²SCAN with a U was up to 1.5 eV too narrow. We have tested no fluoride, whose gap may be several eV too narrow.", "r²SCAN+U can choose the wrong magnetic order, or give one to a crystal that really has none."], "caution": "The crystal's structure or ground state is in some doubt; see the notes after the results.", "values": {"sites": {"Cu": {"Vzz_1e21_V_per_m2": 24.7, "asymmetry": 0.01, "Vzz_axis": "towards a neighbouring F", "isotope": "63Cu", "quadrupole_coupling_size_MHz": 131, "highest_NQR_line_MHz": 65.7}, "Sb": {"Vzz_1e21_V_per_m2": -12.6, "asymmetry": 0.27, "isotope": "121Sb", "quadrupole_coupling_size_MHz": 165, "highest_NQR_line_MHz": 48.8}, "F1": {"Vzz_1e21_V_per_m2": 15.6, "asymmetry": 0.24}, "F2": {"Vzz_1e21_V_per_m2": 17.4, "asymmetry": 0.01}, "F3": {"Vzz_1e21_V_per_m2": 15.8, "asymmetry": 0.16}}}, "structure": {"cell": {"a": 7.037, "b": 11.252, "c": 7.114}, "sites": [["Cu", "4c", 0.25, 0.25, 0.25], ["Sb", "4a", 0, 0, 0], ["F", "4e", 0, 0.25, 0.3304], ["F", "8h", 0, 0.0378, 0.7452], ["F", "16j", 0.191, 0.1181, 0.0447]], "relaxed_in": "r²SCAN+U (U = 3 eV on Cu)", "starting_structure": "a guess, made by putting other elements into another crystal's structure, and relaxing or resizing it with learned potentials"}, "ground_state": {"method": "r²SCAN+U", "program": "dft", "energy_above_hull_meV_per_atom": 0, "magnetic_order": "antiferromagnetic"}, "notes_on_the_results": {"notes": ["Among the atoms of Cu, Vzz lies along 2 different directions.", "By Löwdin's projections, Cu's d orbitals hold 9.12 electrons, and dxy + dx²−y² − (dxz + dyz)/2 − dz² is +0.82, with z along the axis of Vzz. These counts move charge from anions to cations, so they compare only between sites with like neighbours, and to about 0.03 electron. A positive imbalance makes Vzz more positive, but uneven p orbitals, which aren't counted, often outweigh it.", "The remaining notes are on the crystal's structure and ground state.", "The electrons with a U may settle in several states, and this is the lowest that a search found in this cell."]}, "run_times": {"this_property": ["r²SCAN+U single point with electric field gradients (18 atoms, 128 k-points, spin-polarised): 28 s on 16 vCPUs (AMD EPYC).", "r²SCAN+U single point (18 atoms, 128 k-points, spin-polarised): 37 s on 16 vCPUs (AMD EPYC).", "Together these used 17 vCPU-minutes."]}}